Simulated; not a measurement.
{"formula": "Sc2FeCo3", "space_group": "P6_3/mmc", "property": "relaxed structure and formation energy", "method": {"name": "r²SCAN", "program": "dft", "known_error": "On magnetic metals in our tests, it missed measured formation enthalpies by 0.08 eV per atom and volumes by 2% on average. Its competing phases and elements may have used any of our builds. Put on one zero, their energies agreed within 0.13 meV per atom in nine of ten, but about one magnetic run in fifty ended in another state."}, "notes": ["A learned potential took the relaxation's first steps, and DFT finished it. No distortion of lower symmetry was looked for, except any that an order of spins or orbitals brings, so the crystal may be unstable against one.", "The hull is built from a list of measured and predicted phases of these elements, in the same method. Most of those were relaxed by a learned potential and then loosely by DFT, which in a few left the potential's cell as it was.", "In our tests the cohesive energies of 22 transition metals missed by 0.4 eV per atom on average, and a compound carries its elements' errors in proportion.", "The states at the Fermi level are averaged over about 0.1 eV.", "The formation energy is relative to hcp Sc (ferromagnetic in r²SCAN, unlike the real metal; the moments lower that metal by about 40 meV per Sc atom), ferromagnetic bcc Fe and ferromagnetic fcc Co (lower in r²SCAN than its usual form).", "r²SCAN puts the magnetic metals Cr, Fe and Co too low in energy beside many of their compounds, so one that has been made can seem unstable, most of all where that element is among its competing phases. In our tests, the formation energies of CoSb, Co₂P, Zr₂Co, HfCo₂, FeGe, FeSi and Cr₃Si lay about 0.1 to 0.2 eV per atom above measured ones, but those of Pt's alloys with Cr or Fe (CrPt₃, FePt, FePt₃ and Fe₃Pt) lay about as far below.", "r²SCAN can give a metal moments that are too large, or that the real one lacks, and can choose the wrong order."], "structure": {"cell": {"a": 4.956, "c": 7.908}, "sites": [["Sc", "4f", "1/3", "2/3", 0.0607], ["Fe", "2a", 0, 0, 0], ["Co", "6h", 0.8301, 0.6602, 0.25]], "relaxed_in": "r²SCAN", "before_relaxation": {"source": "a calculated one from the Alexandria database", "space_group": "P6_3/mmc", "cell": {"a": 4.949, "c": 7.824}, "sites": [["Sc", "4f", "1/3", "2/3", 0.0628], ["Fe", "2a", 0, 0, 0], ["Co", "6h", 0.8296, 0.6592, 0.25]]}}, "values": {"formation_energy_eV_per_atom": -0.271, "energy_above_hull_meV_per_atom": 10, "cohesive_energy_eV_per_atom": 4.75, "band_gap_eV": 0.0, "states_at_fermi_level_per_eV_per_atom": 0.83, "unenhanced_sommerfeld_coefficient_mJ_per_K2_per_mol_of_atoms": 1.95, "density_g_per_cm3": 6.37, "volume_Å3_per_atom": 14.02, "magnetic_order": "ferromagnetic", "kind_of_order_is_decided_in_this_method": true, "net_moment_μB_per_formula_unit": 5.7, "dimensions_of_bonding": 3, "is_polar": false, "nearest_neighbours_Å": {"Co–Co": 2.43, "Fe–Co": 2.46, "Sc–Co": 2.83}, "neighbours": {"Sc": "9 Co (3 at 2.83 and 6 at 2.90 Å), 3 Fe at 2.90 Å and 4 Sc (1 at 2.99 and 3 at 3.02 Å)", "Fe": "6 Co at 2.46 Å and 6 Sc at 2.90 Å [icosahedron]", "Co": "4 Co (2 at 2.43 and 2 at 2.53 Å), 2 Fe at 2.46 Å and 6 Sc (2 at 2.83 and 4 at 2.90 Å) [icosahedron]"}, "shortest_distances_of_other_pairs_Å": {"Fe–Fe": 3.95}, "lowest_mixture_of_other_formulas": [{"formula": "ScCo2", "space_group": "Fd-3m", "share_of_atoms": 0.5, "formation_energy_eV_per_atom": -0.275, "structure_is_from": "the Materials Project"}, {"formula": "ScFeCo", "space_group": "Imma", "share_of_atoms": 0.5, "formation_energy_eV_per_atom": -0.274, "structure_is_by_analogy": true}], "energy_above_that_mixture_meV_per_atom": 3}, "notes_on_the_results": {"notes": ["The crystal lies 10 meV per atom above another structure of this formula, one from Alexandria in space group R-3m. That structure has a formation energy of −0.281 eV per atom and 13.9 Å³ per atom, and is listed with 6 atoms in its primitive cell. On its own mesh of k-points, that structure's gap is zero in r²SCAN."]}, "run_times": {"relaxation_and_ground_state": ["The learned potential PET-OMat, first guess at the structure, which DFT may not use (12 atoms): 10 s on 4 vCPUs (AMD EPYC).", "r²SCAN single point, 2 runs (12 atoms, spin-polarised): 31 s (75 k-points) and 44 s (245 k-points, light settings) on 4 vCPUs (Intel Xeon).", "r²SCAN relaxation, 4 runs (spin-polarised): from 18 s (12 atoms, 320 k-points, 6 steps) to 78 s (24 atoms, 128 k-points, 6 steps) on 16 vCPUs (Intel Xeon), summing to 2.5 min.", "r²SCAN single point, 7 runs (12 atoms, light settings): from 10 s (245 k-points) to 42 s (245 k-points, spin-polarised) on 4 vCPUs (Intel Xeon), summing to 3.0 min.", "r²SCAN single point, 7 runs (spin-polarised): from 17 s (12 atoms, 700 k-points) to 77 s (24 atoms, 280 k-points) on 16 vCPUs (Intel Xeon), summing to 4.5 min.", "r²SCAN single point with band energies (12 atoms, 700 k-points, bands at 129 k-points, spin-polarised): 39 s on 16 vCPUs (Intel Xeon).", "Together these used 2.4 vCPU-hours."]}}